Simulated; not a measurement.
{"film": "amorphous ZnSnO₃", "guest": "Pb", "method": "Plane-wave PAW DFT in our DFT code, at Γ, in fixed periodic cells with one added atom of the guest. Many starts were proposed by a learned potential, and r²SCAN found every structure here, with a cutoff of 330 eV, coarse grids and a held total spin. Energies are single points at those structures, with a free spin and the program's search for lower electronic states, in r²SCAN, r²SCAN+rVV10 and PBEsol at 570 eV, and in HSE06 and DD-PBE0 at 510 eV. (The cutoffs are smooth, and the program's warnings quote their upper ends, 10% higher.) Another method may prefer another site, spin or path than r²SCAN's. DD-PBE0 is PBE0 with 1/ε∞ of exact exchange, here 0.24. A full shell with a wide gap was tested for a magnetic state only in r²SCAN. There is no spin–orbit coupling, and no thermal or zero-point term. A cell's highest filled and lowest empty Kohn–Sham levels are given where they lie at the guest, shifted for its images, which can put them outside the gap.", "cells": "The film is modelled by 6 periodic cells, with no surface, which were chosen from 8 for a low energy and a wide gap. First the learned potential PET-MAD-S 1.6 quenched them from the melt at a median rate of about 60 K/ps, with springs to keep hot anions from pairing. r²SCAN, in an earlier build of our DFT code, then aged each by keeping whichever of over 100 local disturbances lowered it, and r²SCAN+rVV10 relaxed it to zero stress. This record uses 2 of them.", "check_against_measurements": "We found no measured energy of solution or charge level to check these against. Ten ions' bonds in silica, two silicate glasses and As₂Se₃ were a mean of 3.7% from those in X-ray absorption, and mostly too long, which missed our mark of 3%. The measured ions have compensating charges nearby, which these lack, and six are in a glass of another composition.", "known_errors": "Cells scatter by a median 0.14 eV, and in 10 trials another seed's first search moved the stablest energy by a mean of 0.15 eV (each about 6% of a typical one), and at worst by 0.65 eV. In cells four times as large, 9 energies at charge +1 moved by a mean of 0.02 eV (about 1%), 16 at +2 by 0.10 eV (2%), and 10 at higher charges by 0.25 eV (5%), and at worst by 0.53 eV. About a tenth of charged sites have a potential that is centred away from the guest, and can be further off. VASP's r²SCAN, at the same structures, differed from 21 energies of solution by a mean of 0.04 eV (1.5%). A search twice as hard found a site over 0.1 eV lower for 16 of 81 charges, and ended that much higher for 3. Real films have rarer and deeper sites, and other defects, than a few small cells do, and their density may differ.", "film_alone": {"atoms_in_a_cell": {"O": 63, "Sn": 21, "Zn": 21}, "density_g_per_cm3": 6.42, "r²SCAN_permittivity_at_Γ_as_a_median_of_three_cells": {"static": 15.03, "optical": 4.12}, "gap_at_Γ_eV": {"r²SCAN": 1.27, "r²SCAN+rVV10": 1.23, "PBEsol": 0.72, "HSE06": 2.41, "DD-PBE0": 3.04}}, "definitions": "An energy of solution is that of moving one atom from its own crystal (fcc Pb, relaxed in each semilocal method on a dense mesh), or from the vacuum, to the lowest site found in a cell. Any electrons go to or from the middle of that method's gap. A real contact sets another Fermi level, and each eV higher adds the charge × 1 eV, so a negative energy needn't mean that the metal dissolves. A charge is the whole cell's, and needn't be the guest's oxidation state. Its images are corrected by Kumagai and Oba's scheme. Charges from 0 to +4 were tried. A learned potential relaxed over 100 starts in a cell, in its voids and its bonds, and at each charge r²SCAN relaxed the lowest few and some others. In cell 1 r²SCAN also started from low sites found there for Sr, Ca and Cd. In cell 2 r²SCAN also started from low sites found there for Ca, Pd and Ba. The guest replaces no atom, so a slow reaction with the film could end lower. A charge has values only if r²SCAN leaves no loose electron, hole or spin in the film in at least half of the cells, though the film's own bonds may take up or give a pair of electrons. A level under 0 or over the gap lies in a band. Two of the film's atoms count as bonded up to 0.33 Å over their covalent radii's sum, unless both are Si, Ge, B or P and they share two or more N, O or C neighbours. A bond is listed as broken or made only if their distance also changes by over 0.5 Å, and a metal's contacts with metals, Si or Ge aren't listed.", "stablest_charge_at_mid-gap": {"r²SCAN": "+2", "r²SCAN+rVV10": "+2", "PBEsol": "+2", "HSE06": "+2", "DD-PBE0": "+2"}, "its_mean_energy_of_solution_eV": {"from_its_crystal": {"r²SCAN": -1.82, "r²SCAN+rVV10": -2.15, "PBEsol": -2.18}, "from_the_free_atom": {"r²SCAN": -4.64, "r²SCAN+rVV10": -5.25, "PBEsol": -5.53, "HSE06": -4.73, "DD-PBE0": -4.79}}, "references'_moments_μB": {"the_free_atom": 2.0}, "mean_charge_levels_over_the_valence_edge_eV": {"r²SCAN": {"+4/+2": 0.01}, "r²SCAN+rVV10": {"+4/+2": 0.0}, "PBEsol": {"+4/+2": -0.16}, "HSE06": {"+4/+2": 0.92}, "DD-PBE0": {"+4/+2": 1.24}}, "methods_agree_on": {"the_stablest_charge": true, "the_sign_from_its_crystal": true, "the_sign_from_the_free_atom": true}, "by_charge": {"+2": {"mean_from_its_crystal_eV": {"r²SCAN": -1.82, "r²SCAN+rVV10": -2.15, "PBEsol": -2.18}, "mean_from_the_free_atom_eV": {"r²SCAN": -4.64, "r²SCAN+rVV10": -5.25, "PBEsol": -5.53, "HSE06": -4.73, "DD-PBE0": -4.79}, "r²SCAN_lowest_sites": {"cell 1": {"from_its_crystal_eV": -1.76, "the_same_in_VASP_6.6.1_eV": -1.69, "charge_correction_in_that_eV": 0.42, "film's_bonds_changed": {"broken": {"Zn–O": 8, "Sn–O": 1}, "made": {"Zn–O": 5, "Sn–O": 2}}, "neighbours_Å": "O 2.34, O 2.38, O 2.56, O 2.67", "guest's_Bader_charge_e": 1.46, "cell's_moment_μB": 0, "atoms_within_3.6_Å_of_the_guest_xyz": "O 1.12 2.04 0.28; O -1.36 1.60 -1.12; O -1.50 -1.36 1.57; O 1.26 -1.30 1.96; O 0.73 0.35 -2.61; O 2.75 -0.19 -0.27; O -2.62 -0.80 -0.77; O -0.49 0.51 3.03; O 1.59 -2.18 -1.57; Zn 2.39 -1.94 0.57; Zn -2.21 0.37 2.18; Zn 0.12 2.24 -2.23; Zn -2.33 0.40 -2.27; Sn 2.51 -0.51 -2.26; O -0.80 -3.41 -0.46; Sn 3.12 1.63 0.70; Sn -0.32 -1.56 3.22"}, "cell 2": {"from_its_crystal_eV": -1.88, "charge_correction_in_that_eV": 0.45, "film's_bonds_changed": {"broken": {"Zn–O": 2, "Sn–O": 1}, "made": {"Sn–O": 2, "Zn–O": 1}}, "neighbours_Å": "O 2.27, O 2.32, O 2.37, O 2.51, O 2.57", "guest's_Bader_charge_e": 1.46, "cell's_moment_μB": 0, "atoms_within_3.6_Å_of_the_guest_xyz": "O 0.65 -2.16 0.23; O -0.72 -0.19 2.20; O -2.01 -1.24 0.16; O 1.86 0.54 1.60; O 2.01 1.19 -1.07; O 0.25 2.43 1.47; O -1.25 2.49 -1.33; Zn 0.65 2.38 -1.99; Zn -3.15 0.41 -0.02; Zn 0.76 -2.62 -1.70; O -0.16 1.00 -3.13; Sn 0.54 1.09 3.08; Sn -1.88 -1.78 2.10; Sn 2.28 2.35 0.73; Zn 2.97 -0.98 1.58; Zn -2.48 -1.90 -1.66"}}}, "+3": {"mean_from_its_crystal_eV": {"r²SCAN": -0.94, "r²SCAN+rVV10": -1.29, "PBEsol": -1.56}, "mean_from_the_free_atom_eV": {"r²SCAN": -3.75, "r²SCAN+rVV10": -4.39, "PBEsol": -4.9, "HSE06": -3.91, "DD-PBE0": -3.99}, "r²SCAN_lowest_sites": {"cell 1": {"from_its_crystal_eV": -0.69, "the_same_in_VASP_6.6.1_eV": -0.6, "charge_correction_in_that_eV": 0.84, "film's_bonds_changed": {"broken": {"Zn–O": 8, "Sn–O": 1}, "made": {"Zn–O": 5, "Sn–O": 2}}, "neighbours_Å": "O 2.34, O 2.48, O 2.54, O 2.61", "guest's_Bader_charge_e": 1.48, "cell's_moment_μB": 1.0, "guest's_Hirshfeld_moment_μB": 0.01, "atoms_within_3.6_Å_of_the_guest_xyz": "O 1.09 2.06 0.25; O -1.38 1.64 -1.25; O -1.51 -1.36 1.53; O 1.23 -1.29 1.91; O 2.71 -0.18 -0.29; O 0.72 0.34 -2.64; O -2.63 -0.77 -0.80; O -0.51 0.51 2.97; Zn -2.25 0.37 2.14; O 1.57 -2.17 -1.60; Zn 2.39 -1.94 0.55; Zn 0.15 2.20 -2.26; Zn -2.37 0.39 -2.31; Sn 2.51 -0.51 -2.28; O -0.83 -3.41 -0.50; Sn -0.34 -1.55 3.18; Sn 3.10 1.65 0.67"}, "cell 2": {"from_its_crystal_eV": -1.19, "charge_correction_in_that_eV": 1.04, "film's_bonds_changed": {"broken": {"Zn–O": 5}, "made": {"Sn–O": 1, "Zn–O": 6}}, "neighbours_Å": "O 2.08, O 2.28, O 2.32, O 2.37, O 2.56, O 2.59, O 2.63", "guest's_Bader_charge_e": 1.83, "cell's_moment_μB": 1.0, "guest's_Hirshfeld_moment_μB": 0.16, "highest_filled_level": {"over_the_film's_valence_edge_eV": -0.16, "share_on_the_guest": 0.16}, "atoms_within_3.6_Å_of_the_guest_xyz": "O -0.54 -1.66 1.14; O -1.82 0.31 -1.34; O 1.39 1.49 1.11; O 1.05 -0.81 -1.97; O 0.51 1.85 -1.69; O -2.07 0.90 1.27; O 2.16 -1.45 0.44; Zn -2.46 -1.10 1.56; Zn 3.17 0.28 0.76; Sn 1.58 2.90 -0.32; Zn -0.23 -1.06 3.14; Zn 1.87 -2.53 -1.17; Sn -1.51 2.07 -2.29; O 2.99 1.47 -0.96; Zn -1.49 -3.17 -0.27"}}}, "+4": {"mean_from_its_crystal_eV": {"r²SCAN+rVV10": -0.92, "PBEsol": -1.15}, "mean_from_the_free_atom_eV": {"r²SCAN+rVV10": -4.02, "PBEsol": -4.5, "HSE06": -4.15, "DD-PBE0": -4.23}, "r²SCAN_lowest_sites": {"cell 1": {"the_same_in_VASP_6.6.1_eV": 0.0, "charge_correction_in_that_eV": 1.39, "film's_bonds_changed": {"broken": {"Zn–O": 4, "Sn–O": 2}, "made": {"Sn–O": 3, "Zn–O": 5}}, "neighbours_Å": "O 2.08, O 2.19, O 2.26, O 2.27, O 2.27, O 2.33", "guest's_Bader_charge_e": 2.15, "cell's_moment_μB": 0, "atoms_within_3.6_Å_of_the_guest_xyz": "O -1.07 1.63 -0.73; O -0.47 -0.45 2.09; O 1.14 -1.68 -0.99; O -1.52 -1.67 -0.18; O 1.97 0.24 1.10; O 1.49 1.20 -1.32; O -0.74 -0.71 -2.78; O -0.84 2.26 1.85; Sn -0.61 -2.50 -1.83; Zn 2.31 -0.37 -2.19; Zn 0.17 2.38 -2.21; Sn 1.49 -0.30 3.01; Zn -0.94 -3.13 1.09; Sn 2.89 1.89 0.03; O 0.96 -2.95 1.75; Sn -1.74 0.90 3.02"}, "cell 2": {"charge_correction_in_that_eV": 1.52, "film's_bonds_changed": {"broken": {"Sn–O": 2, "Zn–O": 4}, "made": {"Sn–O": 1, "Zn–O": 3}}, "neighbours_Å": "O 2.01, O 2.11, O 2.14, O 2.14, O 2.23", "guest's_Bader_charge_e": 2.12, "cell's_moment_μB": 0, "atoms_within_3.6_Å_of_the_guest_xyz": "O -1.72 -0.91 -0.51; O -0.95 1.10 1.53; O 0.06 1.54 -1.48; O 1.96 0.63 0.61; O 0.88 -0.83 -1.87; O 1.37 -1.63 1.98; Sn 2.89 -0.58 -1.49; Zn -2.14 -2.57 0.36; O -0.41 -3.38 -0.20; Zn -1.16 3.01 -1.14; Zn -2.97 -0.03 -1.74; Sn 0.70 -2.83 -1.85; O 2.43 -2.41 -0.66; Sn 2.42 2.55 -0.18; Zn -0.45 3.05 1.80; Sn -0.61 1.20 -3.32; O 0.62 3.54 -0.11"}}}}, "charges_with_no_value": {"0": "In r²SCAN an electron lies in the film, away from the guest, in most or all of the cells.", "+1": "In r²SCAN an electron lies in the film, away from the guest, in most or all of the cells."}, "doubts": ["Some of these results are doubtful; see the notes after them."], "notes_on_the_results": {"doubts": ["At charge +3 in cell 1, in r²SCAN, r²SCAN+rVV10, PBEsol and HSE06, a hole lies in the film, or in a new bond between its anions.", "At charge +3 in cell 1, in DD-PBE0, much of the spin lies in the film, away from the guest."]}, "run_times": ["relaxations with a learned potential, and not DFT, 20 runs (106 atoms): 4 to 23 s each on one shared H100.", "relaxations at each charge, in r²SCAN at the searches' cutoff, in our DFT code, 2 runs (106 atoms): 67 s each on one H100.", "relaxations at each charge, in r²SCAN at the searches' cutoff, in our DFT code, 8 runs (106 atoms): 130 to 619 s each on 4 vCPUs (AMD EPYC 9755).", "relaxations of the film with the guest taken out, in r²SCAN at the searches' cutoff, in our DFT code, 3 runs (105 atoms): 317 to 478 s each on 4 vCPUs (AMD EPYC 9755).", "single points in r²SCAN, with the search for lower states, in our DFT code, 3 runs (105 atoms): 60 to 217 s each on 8 vCPUs (AMD EPYC 9755).", "single points in r²SCAN, then r²SCAN+rVV10, then PBEsol, with the search for lower states, in our DFT code, 8 runs (105 to 106 atoms): 101 to 423 s each on 8 vCPUs (AMD EPYC, AMD EPYC 9755).", "single points in HSE06, then DD-PBE0, with the search for lower states, in our DFT code, 2 runs (105 atoms): 32 to 37 s each on one H200.", "single points in HSE06, then DD-PBE0, with the search for lower states, in our DFT code, 6 runs (106 atoms): 18 to 36 s each on one H100.", "the free atom in r²SCAN, in our DFT code (1 atoms): 520 s on 8 vCPUs (AMD EPYC).", "the free atom in r²SCAN+rVV10, in our DFT code (1 atoms): 533 s on 8 vCPUs (AMD EPYC).", "the free atom in PBEsol, in our DFT code (1 atoms): 472 s on 8 vCPUs (AMD EPYC).", "the free atom in HSE06, in our DFT code (1 atoms): 110 s on 8 vCPUs (AMD EPYC).", "the free atom in DD-PBE0, in our DFT code (1 atoms): 127 s on 8 vCPUs (AMD EPYC).", "the guest's own crystal, relaxed in r²SCAN, in our DFT code (1 atoms): 16 s on 8 vCPUs (AMD EPYC).", "the guest's own crystal, relaxed in r²SCAN+rVV10, in our DFT code (1 atoms): 16 s on 8 vCPUs (AMD EPYC).", "the guest's own crystal, relaxed in PBEsol, in our DFT code (1 atoms): 12 s on 8 vCPUs (AMD EPYC)."]}